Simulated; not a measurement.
{"formula": "Rb2CuAs", "space_group": "Cmcm", "property": "spin–orbit splittings at the band edges", "method": {"name": "r²SCAN with spin–orbit coupling", "program": "dft", "known_error": "In our tests on 11 semiconductors with no atom heavier than tellurium, r²SCAN's split-off energies were typically 5% under the measured ones (in Carrier and Wei, arXiv:cond-mat/0403409), while its gaps are usually too narrow, and its spin splittings have had only one test against measurement (Sakano et al., arXiv:1205.3005)."}, "notes": ["The bands, and so the gap, were made self-consistent with spin–orbit coupling, with no atom moved.", "The crystal has an inversion, which with time reversal keeps every level twofold, so no band's spins are split.", "The remaining notes are on the crystal's structure and ground state.", "The gap in r²SCAN+rVV10 is typically 20 to 30% too narrow, by our tests."], "values": {"r²SCAN_gap_without_the_coupling_eV": 1.39, "r²SCAN_gap_with_the_coupling_eV": 1.39, "valence_top_at": "Γ", "conduction_bottom_at": "Γ", "valence_spin_splitting_meV": 0, "valence_spin_splitting_coefficient_α_eV_Å": 0, "conduction_spin_splitting_meV": 0, "conduction_spin_splitting_coefficient_α_eV_Å": 0}, "structure": {"cell": {"a": 10.462, "b": 7.623, "c": 6.056}, "sites": [["Rb", "8g", 0.1676, 0.3508, 0.25], ["Cu", "4a", 0, 0, 0], ["As", "4c", 0, 0.7693, 0.25]], "relaxed_in": "r²SCAN+rVV10", "starting_structure": "a calculated one, made by putting other elements into a structure from the Materials Project or the Crystallography Open Database and relaxing it with the learned potential PET-OMat"}, "ground_state": {"method": "r²SCAN+rVV10", "program": "dft", "energy_above_hull_meV_per_atom": 0, "magnetic_order": "none"}, "notes_on_the_results": {"notes": ["Without the coupling, neither edge is a threefold level that lies clear of the other bands, so no split-off energy is given."]}, "run_times": {"this_property": ["r²SCAN single point, 2 runs (8 atoms): 8 s (36 k-points) and 18 s (150 k-points) on 4 vCPUs (Intel Xeon).", "r²SCAN single point with band energies, 2 runs (8 atoms, 36 k-points): 10 s (bands at 4 k-points) and 24 s (bands at 70 k-points) on 4 vCPUs (Intel Xeon).", "r²SCAN+SOC single point with band energies (8 atoms, 36 k-points, with a search for the band edges over many further k-points): 14 s on 16 vCPUs (Intel Xeon).", "Together these used 7.7 vCPU-minutes."]}}